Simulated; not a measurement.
{"material": "P6₃/mmc RhTe(10-10) on Fddd TiSi₂(111)", "family": "joints between two conductors", "design": {"substrate": "TiSi2", "film": "RhTe", "fit": 1}, "method": "One abrupt interface between two stoichiometric slabs in vacuum, at 0 K, with the film strained to the substrate. Indices are on the axes of each space group's standard setting. Each crystal was relaxed beforehand in r²SCAN+rVV10 in VASP. The learned potential PET-MAD ranked its faces and endings, and with D3 chose the arrangement, and but for magnetic metals and some other magnets set the film's thinning and inner displacements and each slab's far face, which DFT holds as they are. r²SCAN+rVV10 in our DFT code (PAW, 480 eV, dipole correction) relaxed up to 6 Å on each side of the interface, and the same atoms of each slab alone, for up to three pairs of endings. The values are those of the pair with the highest work of separation less the cost of its two cuts, which is the potential's less what the bare slabs gain in DFT.", "check_against_measurements": {"summary": "The works were compared with published values for 30 pairs. The 6 pairs of solid elements, whose values rest on estimated surface energies, were 0.27 J/m² off (root mean square), but the 24 of a metal on a carbide, nitride or boride, mostly measured as liquid drops and then raised by 28% (the median by which the solid metals' calculated surface energies exceed their liquids' measured surface tensions), were 1.3 J/m² too high on average, and their differences hardly beat predicting none (1.15 against 1.26 J/m²). The work functions of 41 faces, nearly all of elements, were 0.31 eV off, and 0.11 eV too low on average. Works between other compounds, and the distance, are unchecked. About a fifth of the library was added after this comparison: most of its magnets, ordered alloys and semimetals, every crystal of over 24 atoms, and those with Pr, Nd or a noble gas.", "properties": {"work of separation": {"bar": "missed, with an error in a change of 1.18 J/m², against a bar of 0.45 and 1.44 for predicting no change", "least_change_taken_as_resolved": "1.45 J/m²"}, "contact potential": {"bar": "missed, with an error in a change of 0.41 eV, against a bar of 0.30 and 0.82 for predicting no change", "least_change_taken_as_resolved": "0.45 eV"}}}, "warnings": ["Nothing tests how far the two crystals would react in time, or whether this interface could be grown. Other faces, endings or oxygen contents can give very different values."], "caution": "Some of these results are doubtful; see the notes after them.", "substrate": {"formula": "TiSi2", "space_group": "Fddd", "lattice_lengths_A": [4.777, 8.226, 8.508], "face": "(111)", "cells_in_the_ending": 1, "outer_planes_before_relaxing": "Si, Si at 0.9 Å, Ti at 1.3 Å, Ti at 2.2 Å (the cut goes through a plane of Si₂, and leaves it partly filled, with Si)", "on_the_relaxed_bare_face": "each element's outermost atom lies at a depth of 0.0 Å for Si and 1.0 Å for Ti", "bare_work_function_eV": 4.58}, "film": {"formula": "RhTe", "space_group": "P6_3/mmc", "lattice_lengths_A": [4.006, 4.006, 5.693], "face": "(10-10)", "cells_in_the_ending": 1, "outer_planes_before_relaxing": "Te, Rh₂ at 1.2 Å, Te at 2.3 Å", "on_the_relaxed_bare_face": "each element's outermost atom lies at a depth of 0.0 Å for Te and 1.3 Å for Rh", "note": "The lattice lengths are the unstrained crystal's, and the bare levels the strained film's.", "bare_work_function_eV": 4.82}, "fit": "4 cells of RhTe(10-10) on 4 of TiSi₂(111), with [2-423] along [1-21], in 90.0 Å² and 160 atoms; the film is strained by +3.0% and −4.2% in the plane and +1.3% along its normal", "values": {"work_of_separation_J_per_m2": 2.11, "shortest_distance_across_A": 2.28, "contact_potential_eV": 0.23}, "standard_errors": {}, "definitions": {"work_of_separation_J_per_m2": "The energy to part the interface into two relaxed slabs, with the film still strained.", "shortest_distance_across_A": "The shortest distance between an atom of the substrate and one of the film.", "contact_potential_eV": "The film's work function less the substrate's, on the bare faces that join."}, "search": ["the learned potential PET-MAD, with D3's dispersion, relaxed 32 placings, and has a work of separation of 2.42 J/m² for this one", "TiSi₂ ends, before relaxing and in one cell of its face, in Si, Si at 0.9 Å, Ti at 1.3 Å, Ti at 2.2 Å (the cut goes through a plane of Si₂, and leaves it partly filled, with Si)", "RhTe ends, before relaxing and in one cell of its face, in Te, Rh₂ at 1.2 Å, Te at 2.3 Å"], "other_endings": [], "bonding": "shortest distance across 2.28 Å (Rh–Si, the film's atom first); contacts within 1.17 times their covalent radii and 0.7 Å of both atoms' shortest: Rh–Si 16.7 per nm² at 2.28–2.64 Å, Te–Si 2.2 per nm² at 2.75–2.91 Å, Te–Ti 5.6 per nm² at 2.78–3.02 Å, Rh–Ti 4.4 per nm² at 2.79–2.99 Å", "structure": {"cell_A": [[8.313, -4.729, 0.0], [2.399, 9.458, 0.0], [0.0, 0.0, 43.2]], "symbols": "Si Si Ti Ti Si Si Si Si Ti Ti Si Si Si Si Ti Ti Si Si Si Si Ti Ti Si Si Si Si Ti Ti Si Si Si Si Ti Ti Si Si Si Si Ti Ti Si Si Si Si Ti Ti Si Si Si Si Ti Ti Si Si Si Si Ti Ti Si Si Si Si Ti Ti Si Si Si Si Ti Ti Si Si Si Si Ti Ti Si Si Si Si Ti Ti Si Si Si Si Ti Ti Si Si Si Si Ti Ti Si Si Te Rh Rh Te Te Rh Rh Te Te Rh Rh Te Te Rh Rh Te Te Rh Rh Te Te Rh Rh Te Te Rh Rh Te Te Rh Rh Te Te Rh Rh Te Te Rh Rh Te Te Rh Rh Te Te Rh Rh Te Te Rh Rh Te Te Rh Rh Te Te Rh Rh Te Te Rh Rh Te", "substrate_atoms": 96, "positions_from_the_learned_potential_A": [[2.39, -0.76, 7.54], [4.89, 2.03, 8.12], [1.26, 4.31, 8.46], [2.44, 1.54, 9.26], [3.68, 3.76, 9.87], [4.85, 0.94, 10.6], [1.22, 3.17, 10.88], [2.37, 0.41, 11.85], [3.63, 2.58, 12.16], [1.24, 4.51, 13.07], [1.26, 1.99, 13.39], [3.64, 3.9, 14.32], [3.58, 1.4, 14.6], [1.2, 3.32, 15.53], [1.22, 0.79, 15.85], [3.61, 2.69, 16.79], [3.63, 0.18, 17.12], [1.28, 2.11, 18.0], [2.37, 4.37, 18.25], [3.56, 1.54, 19.31], [4.81, 3.77, 19.63], [1.14, 1.05, 20.44], [2.34, 3.25, 20.6], [5.07, 2.64, 21.93], [3.59, 3.97, 7.54], [6.09, 6.76, 8.12], [2.46, 9.04, 8.46], [3.64, 6.27, 9.26], [2.48, -0.97, 9.87], [6.04, 5.67, 10.6], [2.42, 7.9, 10.88], [3.57, 5.14, 11.85], [4.83, 7.31, 12.16], [2.44, 9.24, 13.07], [2.46, 6.72, 13.39], [2.44, -0.83, 14.32], [4.78, 6.13, 14.6], [2.4, 8.04, 15.53], [2.42, 5.52, 15.85], [4.81, 7.44, 16.78], [4.84, 4.88, 17.1], [2.49, 6.85, 18.0], [1.17, -0.35, 18.27], [4.81, 6.27, 19.16], [3.61, -0.97, 19.66], [2.34, 5.73, 20.39], [3.46, 7.97, 20.6], [4.7, 6.08, 21.56], [7.15, -0.76, 7.54], [9.65, 2.03, 8.12], [6.02, 4.31, 8.46], [7.19, 1.54, 9.26], [8.44, 3.76, 9.87], [9.6, 0.94, 10.6], [5.97, 3.17, 10.88], [7.13, 0.41, 11.85], [8.39, 2.58, 12.16], [6.0, 4.51, 13.07], [6.02, 1.99, 13.39], [8.4, 3.9, 14.32], [8.33, 1.4, 14.6], [5.96, 3.32, 15.53], [5.98, 0.79, 15.85], [8.36, 2.71, 16.77], [8.38, 0.19, 17.06], [6.01, 2.11, 18.04], [7.11, 4.34, 18.3], [8.33, 1.5, 19.17], [9.52, 3.74, 19.47], [5.93, 0.83, 20.39], [7.29, 3.0, 20.74], [7.64, -0.53, 21.91], [8.35, 3.97, 7.54], [8.45, -2.7, 8.12], [4.82, -0.42, 8.46], [5.99, -3.19, 9.26], [7.24, -0.97, 9.87], [8.4, -3.79, 10.6], [4.78, -1.56, 10.88], [8.33, 5.14, 11.85], [7.19, -2.15, 12.16], [4.8, -0.22, 13.07], [4.82, -2.74, 13.39], [7.2, -0.83, 14.32], [7.13, -3.33, 14.6], [4.76, -1.41, 15.53], [7.18, 5.52, 15.85], [7.16, -2.02, 16.75], [9.58, 4.92, 17.06], [4.82, -2.63, 18.06], [5.91, -0.4, 18.24], [7.17, -3.24, 19.14], [8.33, -0.99, 19.47], [7.19, 5.57, 20.55], [6.04, -1.76, 20.61], [9.98, 4.68, 21.83], [0.26, -0.09, 35.66], [6.56, -3.61, 34.37], [0.79, 2.25, 34.37], [1.46, 4.64, 33.36], [7.83, -3.04, 32.15], [5.75, -1.86, 31.02], [8.43, -0.68, 31.02], [2.2, 2.87, 29.79], [0.26, -0.08, 28.7], [6.41, -3.58, 27.5], [0.86, 2.24, 27.45], [1.41, 4.62, 26.35], [7.72, -3.15, 25.26], [9.83, 3.93, 24.02], [1.64, -0.64, 22.68], [1.88, 2.07, 23.03], [4.14, 5.82, 35.66], [2.13, 7.03, 34.37], [4.67, 8.16, 34.37], [2.94, 1.1, 33.36], [3.4, 7.6, 32.15], [9.63, 4.05, 31.02], [1.6, 0.5, 31.02], [3.68, -0.68, 29.79], [4.14, 5.83, 28.7], [2.09, 7.02, 27.52], [2.35, -1.24, 27.41], [3.02, 1.13, 26.33], [3.67, 7.55, 25.09], [3.54, 4.26, 22.46], [5.81, 6.57, 23.49], [4.27, -0.55, 22.57], [7.09, -1.27, 35.66], [5.08, -0.07, 34.37], [7.62, 1.07, 34.37], [8.29, 3.46, 33.36], [6.36, 0.51, 32.15], [4.27, 1.69, 31.02], [6.96, 2.87, 31.02], [9.03, 1.69, 29.79], [7.09, -1.26, 28.7], [5.03, -0.14, 27.48], [7.71, 1.17, 27.5], [8.37, 3.49, 26.37], [6.44, 0.53, 25.27], [6.59, -2.84, 22.71], [8.39, -0.88, 24.06], [9.65, 1.4, 22.96], [5.61, 2.28, 35.66], [3.61, 3.48, 34.37], [6.14, 4.62, 34.37], [4.42, -2.45, 33.36], [4.88, 4.05, 32.15], [2.79, 5.24, 31.02], [5.48, 6.41, 31.02], [7.55, 5.24, 29.79], [5.62, 2.28, 28.7], [3.5, 3.47, 27.54], [6.17, 4.64, 27.36], [4.37, -2.47, 26.21], [4.64, 4.13, 25.2], [4.38, 1.77, 23.98], [7.01, 1.63, 22.83], [7.36, 4.52, 23.18]], "relaxed_positions_A": [[2.39, -0.76, 7.54], [4.89, 2.03, 8.12], [1.26, 4.31, 8.46], [2.44, 1.54, 9.26], [3.68, 3.76, 9.87], [4.85, 0.94, 10.6], [1.22, 3.17, 10.88], [2.37, 0.41, 11.85], [3.63, 2.58, 12.16], [1.24, 4.51, 13.07], [1.26, 1.99, 13.39], [3.64, 3.9, 14.32], [3.58, 1.4, 14.6], [1.2, 3.32, 15.53], [1.22, 0.79, 15.85], [3.58, 2.7, 16.8], [3.61, 0.19, 17.14], [1.26, 2.12, 18.01], [2.37, 4.37, 18.28], [3.52, 1.53, 19.33], [4.78, 3.75, 19.68], [1.11, 1.06, 20.47], [2.32, 3.25, 20.65], [5.08, 2.67, 21.99], [3.59, 3.97, 7.54], [6.09, 6.76, 8.12], [2.46, 9.04, 8.46], [3.64, 6.27, 9.26], [2.48, -0.97, 9.87], [6.04, 5.67, 10.6], [2.42, 7.9, 10.88], [3.57, 5.14, 11.85], [4.83, 7.31, 12.16], [2.44, 9.24, 13.07], [2.46, 6.72, 13.39], [2.44, -0.83, 14.32], [4.78, 6.13, 14.6], [2.4, 8.04, 15.53], [2.42, 5.52, 15.85], [4.78, 7.44, 16.79], [4.83, 4.89, 17.1], [2.45, 6.86, 18.0], [1.17, -0.36, 18.31], [4.82, 6.25, 19.19], [3.58, -0.98, 19.73], [2.3, 5.74, 20.44], [3.44, 7.97, 20.63], [4.72, 6.11, 21.59], [7.15, -0.76, 7.54], [9.65, 2.03, 8.12], [6.02, 4.31, 8.46], [7.19, 1.54, 9.26], [8.44, 3.76, 9.87], [9.6, 0.94, 10.6], [5.97, 3.17, 10.88], [7.13, 0.41, 11.85], [8.39, 2.58, 12.16], [6.0, 4.51, 13.07], [6.02, 1.99, 13.39], [8.4, 3.9, 14.32], [8.33, 1.4, 14.6], [5.96, 3.32, 15.53], [5.98, 0.79, 15.85], [8.33, 2.71, 16.79], [8.38, 0.19, 17.07], [5.98, 2.12, 18.06], [7.11, 4.35, 18.33], [8.28, 1.49, 19.22], [9.5, 3.72, 19.49], [5.9, 0.82, 20.43], [7.29, 3.0, 20.82], [7.66, -0.51, 21.96], [8.35, 3.97, 7.54], [8.45, -2.7, 8.12], [4.82, -0.42, 8.46], [5.99, -3.19, 9.26], [7.24, -0.97, 9.87], [8.4, -3.79, 10.6], [4.78, -1.56, 10.88], [8.33, 5.14, 11.85], [7.19, -2.15, 12.16], [4.8, -0.22, 13.07], [4.82, -2.74, 13.39], [7.2, -0.83, 14.32], [7.13, -3.33, 14.6], [4.76, -1.41, 15.53], [7.18, 5.52, 15.85], [7.14, -2.02, 16.76], [9.57, 4.91, 17.06], [4.79, -2.62, 18.06], [5.91, -0.4, 18.27], [7.16, -3.25, 19.15], [8.31, -0.99, 19.49], [7.22, 5.55, 20.61], [6.06, -1.78, 20.65], [9.96, 4.64, 21.86], [0.28, -0.1, 35.71], [6.58, -3.62, 34.42], [0.81, 2.25, 34.42], [1.48, 4.63, 33.41], [7.85, -3.05, 32.2], [5.77, -1.87, 31.07], [8.45, -0.69, 31.07], [2.22, 2.86, 29.84], [0.28, -0.09, 28.75], [6.43, -3.59, 27.57], [0.87, 2.23, 27.5], [1.44, 4.62, 26.39], [7.72, -3.16, 25.32], [9.85, 3.92, 24.07], [1.68, -0.62, 22.69], [1.9, 2.07, 23.1], [4.16, 5.82, 35.71], [2.15, 7.02, 34.42], [4.69, 8.16, 34.42], [2.96, 1.09, 33.41], [3.42, 7.59, 32.2], [9.65, 4.05, 31.07], [1.62, 0.49, 31.07], [3.7, -0.68, 29.84], [4.16, 5.82, 28.75], [2.11, 7.04, 27.61], [2.35, -1.22, 27.46], [3.03, 1.12, 26.38], [3.71, 7.57, 25.13], [3.54, 4.29, 22.48], [5.87, 6.66, 23.48], [4.29, -0.48, 22.62], [7.11, -1.28, 35.71], [5.1, -0.08, 34.42], [7.64, 1.06, 34.42], [8.31, 3.45, 33.41], [6.38, 0.5, 32.2], [4.29, 1.68, 31.07], [6.97, 2.86, 31.07], [9.05, 1.68, 29.84], [7.11, -1.27, 28.75], [5.05, -0.16, 27.53], [7.74, 1.16, 27.57], [8.39, 3.47, 26.42], [6.46, 0.55, 25.34], [6.64, -2.82, 22.72], [8.4, -0.9, 24.11], [9.67, 1.39, 23.02], [5.63, 2.27, 35.71], [3.63, 3.47, 34.42], [6.16, 4.61, 34.42], [4.43, -2.46, 33.41], [4.9, 4.04, 32.2], [2.81, 5.23, 31.07], [5.5, 6.41, 31.07], [7.57, 5.23, 29.84], [5.63, 2.27, 28.75], [3.5, 3.46, 27.6], [6.22, 4.64, 27.49], [4.38, -2.47, 26.28], [4.7, 4.1, 25.31], [4.42, 1.78, 24.04], [7.02, 1.66, 22.88], [7.37, 4.57, 23.27]], "largest_force_eV_per_A": 0.055}, "notes_on_the_results": {"warnings": ["The joined cell has rearranged, moving an atom of Si in TiSi₂ by 2.8 Å and an atom of Rh in RhTe by 1.9 Å, and another search could end elsewhere."]}, "run_times": ["structure search with the learned potential PET-MAD and D3 (160 atoms): 343 s on 16 vCPUs (AMD EPYC).", "r²SCAN+rVV10 relaxation of a slab in our DFT code, 3 runs (64 to 160 atoms): 68 to 347 s each on 16 vCPUs (AMD EPYC).", "r²SCAN+rVV10 single point of a slab in our DFT code, 3 runs (64 to 160 atoms): 42 to 449 s each on 16 vCPUs (AMD EPYC)."]}